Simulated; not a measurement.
{"step": "Al(N(CH3)2)3Cl* → Al(N(CH3)2)2Cl* + N(CH3)2*", "face": "IrAl(110)", "about": "Part of a network of reactions for the thermal atomic layer deposition of IrAl on itself. The slab was cut from the crystal at rev-vdW-DF2's lattice (a = 3.006 Å), and is 6.5 Å thick, with its lowest 50% of atoms held and Al and Ir outermost. In rev-vdW-DF2 it had the lowest surface energy, by only 1 to 3%, of 8 endings of 5 low-index faces that aren't polar, each in its smallest cell, at chemical potentials midway between those of the film's equilibria with its two neighbouring solids. In rev-vdW-DF2's tests of this slab with Cl, CO and an adatom, a finer k-mesh than the energies' moved an energy of adsorption by up to 0.04 eV (2.2%), a wider cell (where the site was the same) by 0.02 eV (1.0%), and more held layers by 0.08 eV (4.1%), where the percentages are of those energies' mean size.", "method": "Plane-wave PAW DFT in our DFT code. rev-vdW-DF2 made the structures and vibrations, from starts that learned potentials proposed, and r²SCAN+rVV10, optB88-vdW and RPBE are single points on those structures. optB88-vdW is close kin to rev-vdW-DF2, so their agreement shows little, and RPBE has no dispersion, so it binds large fragments too weakly. A star marks what is adsorbed. Each fragment is alone in its cell on a clean face, where a film that grows is crowded and rough. Energies are electronic, with no zero-point energy unless they say so. The slab is Al56Ir56, with its lowest 56 atoms held, in a cell of 1.79 nm² by 25 Å, with a dipole correction. Its k-mesh is 2×2 shifted for structures and 2×2 shifted for energies, which are extrapolated from a Gaussian smearing of 0.2 eV. Each energy had a search for lower electronic states. rev-vdW-DF2's also tested for a magnet, and the other methods have spin only where it found one. Wavenumbers are with the slab held still, so by the reduced mass the stretch of a bond to one of its atoms is too low, by up to about half where that atom is much the lighter. Reactants and products are each at their lowest found, and apart, from runs that aren't among those timed here. Atoms count as bonded within 1.22 times the sum of their covalent radii plus 0.1 Å, and hollows of different stacking aren't told apart.", "search": "The learned potential PET-MAD began 18 scans and 40 guesses with the bonds half made, and refined the lowest, which it also tried at 24 other places. Another learned potential climbed from 32 copies of the lowest tops. DFT tried 3 of the lowest paths, and a lower one may exist. Moves between sites and conformers are taken to be faster than the step. One calculator jumped between all these structures, which is the likely cause of any warning on its trajectory's energy.", "known_errors": ["Against 15 barriers of small molecules on Ru, Rh, Ir and NiAl, derived from measurements (three are those of functionals that match molecular beams, one of them RPBE), the mean absolute error was 0.41 eV (46% of the mean size) in rev-vdW-DF2, 0.50 (55%) in r²SCAN+rVV10, 0.35 (39%) in optB88-vdW and 0.16 (18%) in RPBE. On average rev-vdW-DF2 put the 7 from the gas 0.56 eV (77%) too low, the 5 splittings on the surface 0.29 eV (31%) too low and the 3 recombinations 0.28 eV (22%) too high. In rev-vdW-DF2, 29 differences between them of over 0.2 eV (0.87 on average) were 58% off, and 86% had the right sign. So rev-vdW-DF2 missed our pass mark (0.2 eV and 25%, with differences under 50% off and 85% right in sign). RPBE met it. Trends between faces are barely tested. No measured case had a halogen, a precursor or a large ligand, or was on Mo or a silicide.", "In all 26 whole reactions that were checked against tabulated enthalpies (of metal halides, carbonyls and RuO₄), all four methods put the way from the gaseous precursor to the film too far uphill, by a mean 1.6 to 1.9 eV a molecule (47% to 57% of the mean size). Their spread doesn't show this error, and how it's shared among the steps is unknown.", "A random 162 steps were searched again on PET-MAD alone, about three times as hard and from another seed. In rev-vdW-DF2 its top was over 0.1 eV lower (about 14% of a typical barrier) in 24, and that much higher in 11. Only 10 of the lower ones were converged saddles that lead to the products, and those were at most 0.5 eV lower.", "As a test of the program alone, VASP made r²SCAN+rVV10 single points on the same structures for 1099 steps of smaller fragments without spin. Its barriers differed from our DFT code's by a mean 0.004 eV (0.6% of their mean size), and by at most 0.03."], "outcome": "The top is a saddle that was converged on DFT's forces, with a negative curvature along its mode. DFT relaxations from its two sides gave the structures before and after it. Those could stop at 0.05 eV/Å, so either may be a shelf and no true minimum. It's the highest point of a path of several stages, not all of which DFT followed. The reactants are still whole on both sides of this saddle, so it only changes how they're bound. A further search went on from there towards the products, and its top lies 0.10 eV lower in rev-vdW-DF2.", "top_above_the_reactants_eV": {"rev-vdW-DF2": 0.59, "r²SCAN+rVV10": 0.73, "optB88-vdW": 0.54, "RPBE": 0.5, "range": "0.23 eV, 39% of their mean size (0.19 eV without RPBE)"}, "reaction_energy_eV": {"rev-vdW-DF2": -0.53, "r²SCAN+rVV10": -0.49, "optB88-vdW": -0.51, "RPBE": -0.84, "range": "0.35 eV, 59% of their mean size (0.04 eV without RPBE)", "signs": "agree"}, "rates": {"about": "By transition-state theory, at kT/h over the highest in free energy of the top and the two sides, with no tunnelling, diffusion or count of equivalent paths. Where two fragments meet, a constant is per site, and is to be multiplied by both coverages. The adsorbate's atoms vibrate harmonically on a rigid slab, with imaginary modes and those under 50 cm⁻¹ raised to that, which understates the entropy of what is loosely bound.", "°C": [200, 300, 400], "forward": {"rev-vdW-DF2_zero_point_change_to_the_top_eV": -0.05, "rev-vdW-DF2_prefactor_over_the_top_at_300_°C_per_s": "3.6e+12", "log10_rate_constant_per_s": {"rev-vdW-DF2": [6.8, 7.8, 8.5], "r²SCAN+rVV10": [5.2, 6.6, 7.5], "optB88-vdW": [7.2, 8.2, 8.9], "RPBE": [7.7, 8.6, 9.2], "range": [2.5, 2.0, 1.7], "range_without_RPBE": [2.0, 1.6, 1.4]}}, "backward": {"rev-vdW-DF2_zero_point_change_to_the_top_eV": 0.01, "rev-vdW-DF2_prefactor_over_the_top_at_300_°C_per_s": "1.5e+12", "log10_rate_constant_per_s": {"rev-vdW-DF2": [0.2, 2.3, 3.7], "r²SCAN+rVV10": [-0.9, 1.4, 3.0], "optB88-vdW": [0.9, 2.9, 4.2], "RPBE": [-2.1, 0.4, 2.1], "range": [3.0, 2.5, 2.1], "range_without_RPBE": [1.8, 1.5, 1.2]}}}, "in_rev-vdW-DF2": {"apart": {"Al(N(CH3)2)3Cl*": "Al to 2 Al; N to 1 Al (×2); N to 1 Ir", "Al(N(CH3)2)2Cl*": "Al to 2 Al and 1 Ir; N to 1 Al (×2)", "N(CH3)2*": "N to 1 Al and 1 Ir"}, "along_the_path": {"before": {"eV_against_the_top_on_the_structures_mesh": -0.58, "parting_Al1–N24_Å": 1.94, "bonded": "Al to 2 Al; N to 1 Ir; N to 1 Al (×2)"}, "top": {"eV_against_the_top_on_the_structures_mesh": 0.0, "parting_Al1–N24_Å": 2.0, "bonded": "Al to 2 Al and 1 Ir; N to 1 Al (×3)"}, "after": {"eV_against_the_top_on_the_structures_mesh": -0.16, "parting_Al1–N24_Å": 2.09, "bonded": "Al to 2 Al and 1 Ir; N to 1 Al (×3)"}}, "at_the_top": {"bonds_to_the_slab_Å": {"Al1–Ir(s)": [3.01], "Al1–Al(s)": [3.05, 3.15], "N6–Al(s)": [2.42], "N15–Al(s)": [2.03], "N24–Al(s)": [2.03]}, "own_bonds_Å": {"Al1–N6": 2.0, "C2–N6": 1.48, "N6–C7": 1.49, "Al1–N15": 1.96, "C11–N15": 1.49, "N15–C16": 1.48, "Al1–N24": 2.0, "C20–N24": 1.49, "N24–C25": 1.49, "Al1–Cl29": 2.21}, "bader_charge_e": -0.9, "bader_charges_e": {"Al1": 2.37, "C2": 0.27, "N6": -1.34, "C7": 0.26, "C11": 0.28, "N15": -1.49, "C16": 0.27, "C20": 0.26, "N24": -1.47, "C25": 0.28, "Cl29": -0.81}, "work_function_eV": {"clean": 5.18, "with_it": 4.83}, "d_band_centre_of_the_bonded_atoms_when_clean_eV": -1.7, "largest_move_of_a_slab_atom_Å": 0.48, "wavenumbers_cm-1": "43i 60 67 94 106 114 146 163 168 196 198 201 207 213 224 230 236 241 247 263 273 315 331 346 376 397 416 423 464 494 507 534 566 847 866 878 990 994 1008 1058 1065 1072 1077 1081 1087 1108 1135 1140 1180 1185 1193 1367 1370 1372 1394 1395 1398 1402 1407 1419 1425 1429 1435 1437 1446 1449 1451 1457 1465 2853 2877 2887 2903 2905 2919 2937 2939 2948 2958 2966 2967 2970 2971 2984 3017 3030 3071", "structure_Å": "Al1 0.00 0.00 2.71; C2 -1.01 2.67 2.87; H3 -0.06 2.99 2.39; H4 -0.84 2.64 3.96; H5 -1.77 3.44 2.65; N6 -1.44 1.35 2.37; C7 -2.71 1.05 3.09; H8 -3.40 1.91 2.98; H9 -2.52 0.89 4.17; H10 -3.22 0.17 2.68; C11 0.42 -2.87 3.04; H12 -0.01 -3.88 2.89; H13 0.51 -2.67 4.12; H14 1.41 -2.89 2.57; N15 -0.45 -1.87 2.37; C16 -1.83 -2.15 2.83; H17 -2.56 -1.58 2.25; H18 -2.07 -3.22 2.68; H19 -1.94 -1.92 3.91; C20 2.34 1.61 2.88; H21 2.01 1.81 3.91; H22 3.43 1.75 2.82; H23 1.88 2.35 2.20; N24 1.98 0.23 2.46; C25 2.84 -0.67 3.28; H26 2.78 -1.70 2.93; H27 2.56 -0.62 4.35; H28 3.89 -0.35 3.17; Cl29 -0.05 0.07 4.91; Al(s) -0.24 -1.92 0.35; Al(s) 2.23 -0.10 0.48; Ir(s) -0.18 0.66 -0.22; Al(s) -2.56 1.61 0.24"}}, "notes": ["Whatever has over nine atoms other than H is in a wider cell than the rest. Each energy is taken against its own cell's clean slab."], "run_times": ["a search for a fragment's poses with the learned potential PET-MAD (141 atoms): 917 s on 16 vCPUs (AMD EPYC).", "a search for a step's saddles with the learned potential PET-MAD, 2 runs (141 atoms): 618 to 1,558 s each on 16 vCPUs (AMD EPYC).", "rev-vdW-DF2 search for a saddle and its ends in our DFT code, with the learned potential PET-MAD choosing the steps, 3 runs (141 atoms): 1,327 to 2,878 s each on 16 vCPUs (AMD EPYC, Intel Xeon).", "rev-vdW-DF2 relaxation of a slab in our DFT code (112 atoms): 81 s on 16 vCPUs (AMD EPYC).", "rev-vdW-DF2 single point on a slab in our DFT code, with a search for lower electronic states, 3 runs (112 to 141 atoms): 57 to 543 s each on 16 vCPUs (AMD EPYC, Intel Xeon).", "r²SCAN+rVV10 single point on a slab in our DFT code, with a search for lower electronic states, 2 runs (112 to 141 atoms): 245 to 299 s each on 16 vCPUs (AMD EPYC, Intel Xeon).", "optB88-vdW single point on a slab in our DFT code, with a search for lower electronic states, 2 runs (112 to 141 atoms): 63 to 75 s each on 16 vCPUs (AMD EPYC).", "RPBE single point on a slab in our DFT code, with a search for lower electronic states, 2 runs (112 to 141 atoms): 50 to 131 s each on 16 vCPUs (AMD EPYC, Intel Xeon).", "searches for saddles and their ends with a learned potential, and not DFT (141 atoms): 23 s on one shared H100.", "rev-vdW-DF2 force constants of an adsorbate by finite differences in our DFT code, 5 runs (141 atoms): 971 to 2,627 s each on 16 vCPUs (AMD EPYC, Intel Xeon)."]}